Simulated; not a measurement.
{"formula": "Ti2IrPdGa2", "space_group": "P-6m2", "property": "plasma frequency and Fermi velocity", "method": {"name": "r²SCAN", "program": "The DFT code and BoltzTraP2 26.3.1", "known_error": "In our tests on 28 metals, its plasma frequencies missed the measured ones by 13% in the median and were mostly too high, most of all in the magnets Fe and FeSn, at 1.7 and 2.6 times the measured."}, "notes": ["BoltzTraP2 interpolated the bands from 1782 irreducible k-points. The sums over the Fermi surface are at 300 K, without spin–orbit coupling, averaged over magnetic domains. The plasma frequency is Drude's, unscreened. All electrons are taken to have one mean free path λ, which isn't calculated. Correlations that make electrons heavier are left out.", "These are the figures of the magnetic order that is given, and can change much with that order."], "caution": "The crystal's structure or ground state is in some doubt; see the notes after the results.", "structure": {"cell": {"a": 4.378, "c": 5.411}, "sites": [["Ti", "2g", 0, 0, 0.2374], ["Ir", "1c", "1/3", "2/3", 0], ["Pd", "1f", "2/3", "1/3", 0.5], ["Ga", "1d", "1/3", "2/3", 0.5], ["Ga", "1e", "2/3", "1/3", 0]], "relaxed_in": "r²SCAN", "starting_structure": "a calculated one from the Open Quantum Materials Database"}, "values": {"plasma_frequency_eV": 3.36, "rms_fermi_velocity_1e5_m_per_s": 3.0, "resistivity_times_mean_free_path_1e-16_ohm_m2": 15.1, "lowest_plasma_frequency_eV": 3.09, "highest_plasma_frequency_eV": 3.84, "resistivity_times_mean_free_path_along_best_axis_1e-16_ohm_m2": 11.3, "resistivity_times_mean_free_path_along_worst_axis_1e-16_ohm_m2": 18.1}, "ground_state": {"method": "r²SCAN", "program": "dft", "energy_above_hull_meV_per_atom": 48, "magnetic_order": "antiferromagnetic"}, "notes_on_the_results": {"notes": ["The plasma frequency is 3.09 eV in the ab plane and 3.84 along c, with a root mean square of 3.36. On their own k-mesh, these sums have 0.72 states per eV and atom at the Fermi level.", "The resistivity times λ is 18.1 × 10⁻¹⁶ Ω m² in the ab plane and 11.3 along c, with a harmonic mean of 15.1.", "The remaining notes are on the crystal's structure and ground state.", "Only some starts reach its moments, and DFT often gives such a metal moments that the real one lacks, so this one's may not be real."]}, "run_times": {"this_property": ["r²SCAN single point with band energies, 15 runs (24 atoms, 360 k-points, spin-polarised): from 1.8 min (bands at 48 k-points) to 6.5 min (bands at 297 k-points) on 16 vCPUs (AMD EPYC), summing to 69 min.", "BoltzTraP2, band interpolation and Boltzmann transport, 5 runs (24 atoms, 28 bands): from 5 s (48 irreducible k-points) to 31 s (1,782 irreducible k-points) on 4 vCPUs (AMD EPYC), summing to 54 s.", "Together these used 18 vCPU-hours."]}}